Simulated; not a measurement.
{"formula": "NaBaAsO4", "space_group": "P3m1", "property": "band gap", "method": {"name": "HSE06, without phonons or spin–orbit coupling, but for the values that name the coupling", "program": "dft", "known_error": "In our tests on crystals other than halides to which it gave 4 to 6 eV, HSE06 missed 14 measured band gaps by 0.4 eV on average, nearly always too narrow, and 28 edges of absorption by as much, either way."}, "values": {"band_gap_eV": 5.59, "gap_type": "direct", "valence_top_at": "Γ", "conduction_bottom_at": "Γ", "least_direct_gap_eV": 5.59, "band_gap_with_spin_orbit_eV": 5.59}, "structure": {"cell": {"a": 5.759, "c": 7.418}, "sites": [["Na", "1a", 0, 0, 0], ["Na", "1b", "1/3", "2/3", 0.1805], ["Ba", "1a", 0, 0, 0.4844], ["Ba", "1c", "2/3", "1/3", 0.851], ["As", "1b", "1/3", "2/3", 0.704], ["As", "1c", "2/3", "1/3", 0.2831], ["O", "1b", "1/3", "2/3", 0.4786], ["O", "1c", "2/3", "1/3", 0.5095], ["O", "3d", 0.1749, 0.8251, 0.788], ["O", "3d", 0.8235, 0.1765, 0.1962]], "relaxed_in": "r²SCAN", "starting_structure": "a calculated one, made by putting other elements into a structure from the Materials Project or the Crystallography Open Database and relaxing it with the learned potential PET-OMat"}, "ground_state": {"method": "r²SCAN", "program": "dft", "energy_above_hull_meV_per_atom": 17, "band_gap_eV": 4.52, "magnetic_order": "none"}, "notes_on_the_results": {"notes": ["Spin–orbit coupling doesn't change the gap in r²SCAN on this structure, and so is taken not to change HSE06's."]}, "run_times": {"this_property": ["HSE06 single point with band energies (14 atoms, 36 k-points, bands at 2 k-points): 17 s on 16 vCPUs (AMD EPYC).", "r²SCAN+SOC single point with band energies (14 atoms, 48 k-points, with a search for the band edges over many further k-points): 24 s on 16 vCPUs (Intel Xeon).", "Together these used 11 vCPU-minutes.", "Of these, the runs added for a study of the band edges with spin–orbit coupling (methods run: r²SCAN+SOC) used 6.4 vCPU-minutes.", "A calculation may also rest on runs that weren't added for it."]}}